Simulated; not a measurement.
{"formula": "C4H8N2OS", "space_group": "P2_1/c", "property": "relaxed structure and formation energy", "method": {"name": "r²SCAN+rVV10", "program": "dft", "known_error": "On molecular and organic crystals with hydrogen in our tests, none with a Hubbard U, it put 14 formation energies 0.1 eV per atom below their measured enthalpies, and made volumes 5% too small, on average. Its competing phases and elements may have used any of our builds. Put on one zero, their energies agreed within 0.13 meV per atom in nine of ten, but about one magnetic run in fifty ended in another state."}, "notes": ["The hull is built from a list of measured and predicted phases of these elements, in the same method. Most of those were relaxed by a learned potential and then loosely by DFT, which in a few left the potential's cell as it was.", "The formation energy leaves out zero-point energy, which matters with so much hydrogen, and in our tests those of compounds rich in N–H bonds lay 0.06 to 0.19 eV per atom below their measured enthalpies.", "The cohesive energy is relative to free atoms, and not to free molecules.", "An organic compound can lie far above the hull and still keep, since its bonds change only over high barriers.", "The groups are judged by their atoms' distances, and leave out bonds to metals.", "A label such as C1 counts that element's sites, in the structure's order.", "The formation energy is relative to graphite, H₂ molecules, O₂ molecules, N₂ molecules and orthorhombic S₈.", "Our list of phases has no other structure of this formula, so none was compared.", "In a crystal of molecules, the gap in r²SCAN+rVV10 was typically 35 to 45% narrower than by G₀W₀ in our tests."], "caution": "Some of these results are doubtful; see the notes after them.", "structure": {"cell": {"a": 4.746, "b": 14.379, "c": 9.406, "beta": 108.87}, "sites": [["C", "4e", -0.0381, 0.1305, 0.4479], ["C", "4e", 0.0864, 0.1914, 0.3508], ["C", "4e", 0.2991, 0.236, 0.9385], ["C", "4e", 0.3754, 0.6107, 0.6006], ["H", "4e", 0.0895, 0.7291, 0.2348], ["H", "4e", 0.1464, 0.6717, 0.9872], ["H", "4e", 0.2021, 0.5815, 0.1208], ["H", "4e", 0.1386, 0.0902, 0.5273], ["H", "4e", 0.1417, 0.5357, 0.4168], ["H", "4e", 0.2004, 0.1501, 0.2881], ["H", "4e", 0.3892, 0.6213, 0.3899], ["H", "4e", 0.3725, 0.2011, 0.7423], ["O", "4e", 0.3526, 0.2232, 0.0741], ["N", "4e", 0.2954, 0.587, 0.4575], ["N", "4e", 0.4277, 0.1841, 0.8534], ["S", "4e", 0.2551, 0.5577, 0.7299]], "relaxed_in": "r²SCAN+rVV10", "before_relaxation": {"source": "a measured one from the Crystallography Open Database", "space_group": "P2_1/c", "cell": {"a": 5.079, "b": 14.342, "c": 9.54, "beta": 108.54}, "sites": [["C", "4e", 0.0124, 0.1323, 0.4578], ["C", "4e", 0.1404, 0.1898, 0.3675], ["C", "4e", 0.3352, 0.2365, 0.9506], ["C", "4e", 0.3554, 0.6129, 0.5916], ["H", "4e", 0.0067, 0.7193, 0.2108], ["H", "4e", 0.0918, 0.6718, 0.9978], ["H", "4e", 0.1093, 0.587, 0.1042], ["H", "4e", 0.1555, 0.101, 0.534], ["H", "4e", 0.1669, 0.5422, 0.4221], ["H", "4e", 0.2404, 0.1488, 0.3212], ["H", "4e", 0.3515, 0.6151, 0.3928], ["H", "4e", 0.4109, 0.2009, 0.7739], ["O", "4e", 0.3814, 0.221, 0.0819], ["N", "4e", 0.283, 0.5871, 0.453], ["N", "4e", 0.4573, 0.1855, 0.8657], ["S", "4e", 0.2387, 0.5636, 0.7188]]}}, "values": {"formation_energy_eV_per_atom": -0.303, "energy_above_hull_meV_per_atom": 107, "cohesive_energy_eV_per_atom": 4.37, "band_gap_eV": 3.21, "gap_is_direct": false, "least_direct_gap_eV": 3.23, "density_g_per_cm3": 1.45, "volume_Å3_per_atom": 9.49, "magnetic_order": "none", "covalent_groups_of_non_metals_per_formula_unit": {"C4H8N2OS": 1}, "dimensions_of_bonding": 0, "is_polar": false, "nearest_neighbours_Å": {"H–N": 1.01, "C–H": 1.09, "C–O": 1.23, "C–N": 1.32, "C–S": 1.68}, "neighbours": {"C1": "3 H at 1.09 Å and 1 C at 1.52 Å", "C2": "2 H at 1.10 Å (105° apart) and 2 C at 1.50 and 1.52 Å (C–C–C 113°)", "C3": "1 O at 1.23 Å, 1 N at 1.37 Å and 1 C at 1.50 Å", "C4": "2 N at 1.32 and 1.38 Å (117° apart) and 1 S at 1.68 Å", "H1, H2, H3, H4 and H6": "1 C at 1.09 to 1.10 Å", "H5": "1 N at 1.02 Å, facing 1 S at 2.36 Å (N–H···S 166°)", "H7 and H8": "1 N at 1.01 to 1.02 Å, facing 1 O at 1.87 to 1.90 Å (N–H···O 131 to 157°)", "O": "1 C at 1.23 Å", "N1": "2 H at 1.01 and 1.02 Å (121° apart) and 1 C at 1.32 Å", "N2": "1 H at 1.02 Å and 2 C at 1.37 and 1.38 Å (C–N–C 128°)", "S": "1 C at 1.68 Å"}, "lowest_mixture_of_other_formulas": [{"formula": "(NH4)2S", "space_group": "Fm-3m", "share_of_atoms": 0.516, "formation_energy_eV_per_atom": -0.377, "structure_is_from": "OQMD"}, {"formula": "C", "share_of_atoms": 0.25}, {"formula": "(NH4)2SO4", "space_group": "Pna2_1", "share_of_atoms": 0.234, "formation_energy_eV_per_atom": -0.92, "structure_is_from": "the Materials Project"}], "energy_above_that_mixture_meV_per_atom": 107}, "measured": ["Measured at 298 K: a = 5.079 Å, b = 14.342 Å, c = 9.540 Å and β = 108.54° (Yamin and Othman, Acta Crystallographica E, 2007; COD 2216977). The relaxed volume is 7.8% smaller. In the measured cell, the relaxed fractional coordinates put every atom but H within 0.28 Å of its measured place, and every H within 0.46 Å. A measured place of H is often rough, above all where it was found with X-rays, which hardly see H and put it too near the atom that it is bonded to.", "Measured: volume 10.29 Å³/atom (298 K, diffraction)."], "notes_on_the_results": {"notes": ["DFT reaches this structure both by itself and after a learned potential has taken the relaxation's first steps. No distortion of lower symmetry was looked for, except any that an order of spins or orbitals brings, so the crystal may be unstable against one.", "Its volume ends 8% smaller and its cell's a ends 7% shorter than in the measured structure from which it began. The calculation leaves out thermal and zero-point expansion.", "The strongest bonds, judged by their lengths, form separate C₄H₈ON₂S groups, and the shortest contact between those is H–O at 1.90 Å. Between atoms other than H it is O–N at 2.86 Å.", "The relaxed crystal is itself among the listed phases, and the Materials Project or the COD lists a sample in its space group.", "No moments survive from a start with parallel spins.", "The band gap is indirect, from the zone-boundary point k = (0.5, 0, 0) to Γ. The least direct gap lies at Γ. Here k is in the reciprocal axes of the conventional cell."]}, "run_times": {"relaxation_and_ground_state": ["The learned potential PET-MAD, first guess at the structure, which DFT may not use (64 atoms): 28 s on 4 vCPUs (AMD EPYC).", "r²SCAN+rVV10 single point, 2 runs (64 atoms, 16 k-points, spin-polarised): 14 to 17 s each on 16 vCPUs (AMD EPYC).", "r²SCAN+rVV10 relaxation, 5 runs (64 atoms): from 12 s (16 k-points, 2 steps) to 36 s (16 k-points, 16 steps) on 16 vCPUs (AMD EPYC), summing to 1.9 min.", "r²SCAN+rVV10 single point with band energies, 2 runs (64 atoms, 16 k-points): 12 s (bands at 20 k-points) and 16 s (bands at 40 k-points) on 16 vCPUs (AMD EPYC).", "Together these used 48 vCPU-minutes."]}}